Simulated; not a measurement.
{"material": "amorphous Al₀.₉Be₀.₁O₀.₈₈N₀.₃₈ on GaN", "family": "amorphous insulators on GaN and silicon carbide", "design": {"channel": "GaN", "host": "Al", "guest": "Be", "share": 0.1, "nitrogen": 0.3}, "what": "one cell of amorphous Al₀.₉Be₀.₁O₀.₈₈N₀.₃₈", "formula": "Al52Be6N22O51", "method": "Quenched from the melt with the learned potential PET-MAD, which also gave the vibrations, and relaxed with its cell in r²SCAN (our DFT code). The gap with vibrations is from one snapshot, so its difference from the gap at rest is noisy. A gap is at Γ. It passes over one filled level for every 20 anions, and up to as many empty ones that are spread over fewer than ten atoms. The optical permittivity is from r²SCAN in VASP.", "check_against_measurements": {"summary": "Barriers for holes were compared with 18 photoemission values from three groups, mostly of simple oxides on GaN. A change of insulator within one group's values was 0.63 eV off, against 1.03 eV for predicting no change, but among the metal oxides alone it was hardly better than predicting no change. Barriers for electrons failed the same check (1.6 eV off, no better than no change), and oxynitrides, the interface's own dipole and the other properties are unchecked.", "properties": {"barrier for holes": {"bar": "missed, with an error in a change of 0.63 eV, where 0.5 was allowed and predicting no change gives 1.03", "least_change_taken_as_resolved": "0.65 eV"}}, "failed": {"barrier for electrons": "an error in a change of 1.63 eV, against a bar of 0.50 and 1.60 for predicting no change"}}, "known_limit": "Against 12 measured cases on GaN and SiC, ten of this method's conduction edges were within about 0.8 eV, as often high as low. MgO's was about 3 eV too low, and that of an oxide of Al and Ti 1.5 eV too high. So a change in the barrier for electrons between insulators was no better than predicting none.", "caveats": ["By our own rule, a cell is partly crystallised if its cations' strongest Bragg peak is over half a perfect crystal's. Glassy ones have 0.15 to 0.4 of it, and some lie between.", "The hybrid's gaps of these glasses can miss those of real films by about 2 eV either way. Silica's is 9.9 eV against a measured 8.9 (Afanas'ev and Stesmans, 2000), and MgO's barriers on GaN are 2.3 eV for holes and 0.1 for electrons, against a measured 1.2 and 2.8 (Supardan and colleagues, 2019)."], "quench_ps": 13.8, "partly_crystallised": false, "gap_ev": {"r2scan": 3.268, "hse06": 4.176, "dielectric_dependent_pbe0": 5.725, "dielectric_dependent_pbe0_with_vibrations": 5.598}, "cations": {"Al": {"anions_around": 4.096, "median_bond_angstrom": 1.828}, "Be": {"anions_around": 3.0, "median_bond_angstrom": 1.604}}, "largest_force_left_ev_angstrom": 0.034, "structure_from_learned_potential": {"lattice_angstrom": [[11.819, 0.0, 0.0], [0.0, 11.819, 0.0], [0.0, 0.0, 11.819]], "sites_fractional": [["O", 0.4343, 0.7782, 0.2837], ["Al", 0.6949, 0.5566, 0.4749], ["Al", 0.5662, 0.7479, 0.0417], ["Be", 0.7029, 0.7459, 0.8256], ["O", 0.3995, 0.0955, 0.6458], ["O", 0.1933, 0.6914, 0.9327], ["N", 0.9371, 0.6131, 0.0436], ["O", 0.7897, 0.3949, 0.7287], ["Al", 0.8461, 0.8702, 0.6762], ["O", 0.626, 0.254, 0.1262], ["Al", 0.513, 0.9077, 0.2441], ["O", 0.4264, 0.4286, 0.1541], ["N", 0.5831, 0.2526, 0.6626], ["Al", 0.0385, 0.699, 0.9593], ["N", 0.797, 0.4562, 0.1572], ["N", 0.0119, 0.1382, 0.4453], ["O", 0.6158, 0.0334, 0.5482], ["Be", 0.4556, 0.2099, 0.688], ["Al", 0.981, 0.2392, 0.3305], ["O", 0.0405, 0.3574, 0.4076], ["O", 0.6529, 0.6616, 0.3831], ["O", 0.9832, 0.6323, 0.8288], ["Al", 0.9656, 0.472, 0.1017], ["O", 0.1717, 0.5599, 0.7315], ["O", 0.9911, 0.815, 0.6702], ["Al", 0.1895, 0.5948, 0.5927], ["N", 0.8281, 0.4957, 0.445], ["O", 0.5721, 0.8822, 0.1092], ["Al", 0.6098, 0.5576, 0.8953], ["Al", 0.6784, 0.1695, 0.568], ["Al", 0.097, 0.9445, 0.0655], ["Al", 0.7082, 0.7582, 0.2826], ["O", 0.4992, 0.8902, 0.7335], ["Be", 0.9403, 0.7206, 0.7498], ["Al", 0.8939, 0.8723, 0.1183], ["O", 0.2277, 0.8838, 0.0792], ["Al", 0.4315, 0.5323, 0.478], ["Al", 0.9648, 0.4671, 0.5049], ["N", 0.3667, 0.3123, 0.7266], ["Al", 0.4021, 0.5356, 0.0555], ["O", 0.9141, 0.4067, 0.956], ["O", 0.6495, 0.8102, 0.9264], ["Al", 0.9231, 0.9654, 0.9214], ["Al", 0.6043, 0.2085, 0.9871], ["Al", 0.8499, 0.2758, 0.926], ["O", 0.2334, 0.0868, 0.3637], ["O", 0.8047, 0.9517, 0.0238], ["Al", 0.8806, 0.2873, 0.6852], ["O", 0.4269, 0.7799, 0.9539], ["Al", 0.761, 0.3, 0.1622], ["O", 0.1915, 0.653, 0.3053], ["O", 0.3846, 0.2481, 0.2495], ["O", 0.8487, 0.8164, 0.2535], ["Al", 0.7033, 0.9452, 0.4616], ["N", 0.421, 0.8893, 0.5016], ["Al", 0.5652, 0.3437, 0.524], ["Al", 0.292, 0.7679, 0.0219], ["Al", 0.2175, 0.2733, 0.7478], ["Al", 0.4133, 0.2876, 0.106], ["Al", 0.1228, 0.7222, 0.4201], ["O", 0.868, 0.9776, 0.7806], ["Al", 0.974, 0.1269, 0.1118], ["O", 0.5995, 0.6698, 0.7843], ["O", 0.4684, 0.2767, 0.9652], ["O", 0.8322, 0.0103, 0.4098], ["O", 0.1081, 0.425, 0.0813], ["N", 0.0364, 0.069, 0.9788], ["O", 0.8488, 0.2902, 0.289], ["O", 0.7485, 0.5784, 0.9338], ["Al", 0.359, 0.1148, 0.3051], ["Al", 0.4227, 0.3764, 0.8549], ["O", 0.6903, 0.6994, 0.1407], ["N", 0.9205, 0.1988, 0.8118], ["Be", 0.8647, 0.1006, 0.7344], ["O", 0.5347, 0.5989, 0.0152], ["Al", 0.2014, 0.3825, 0.9704], ["O", 0.1644, 0.9927, 0.5755], ["O", 0.2221, 0.4063, 0.2881], ["O", 0.9945, 0.4936, 0.2532], ["N", 0.8294, 0.151, 0.6102], ["N", 0.2115, 0.7464, 0.552], ["N", 0.1308, 0.3126, 0.8621], ["O", 0.4462, 0.0317, 0.2344], ["O", 0.0574, 0.2229, 0.2016], ["O", 0.6065, 0.0699, 0.9508], ["Al", 0.1667, 0.3231, 0.1763], ["N", 0.3234, 0.4789, 0.9311], ["Al", 0.1226, 0.0228, 0.4302], ["N", 0.5746, 0.5062, 0.5606], ["Al", 0.656, 0.9464, 0.9983], ["Al", 0.5179, 0.5654, 0.6969], ["Be", 0.8873, 0.1006, 0.4937], ["O", 0.3342, 0.6545, 0.1174], ["N", 0.5499, 0.4533, 0.8075], ["Al", 0.2674, 0.5933, 0.8327], ["O", 0.6658, 0.2641, 0.4546], ["N", 0.9847, 0.9857, 0.1897], ["O", 0.7007, 0.2828, 0.899], ["O", 0.3951, 0.6476, 0.7595], ["N", 0.9944, 0.8427, 0.9944], ["Al", 0.1198, 0.5093, 0.3369], ["Al", 0.0697, 0.1713, 0.8629], ["Al", 0.7831, 0.594, 0.0869], ["O", 0.9861, 0.3564, 0.6076], ["Al", 0.3375, 0.6657, 0.2668], ["O", 0.3984, 0.5467, 0.3318], ["Al", 0.3781, 0.3947, 0.3048], ["Al", 0.8919, 0.5408, 0.9017], ["Al", 0.6554, 0.3443, 0.7649], ["N", 0.0766, 0.5728, 0.4782], ["N", 0.0536, 0.8712, 0.4207], ["N", 0.4263, 0.3614, 0.4545], ["Al", 0.4851, 0.9714, 0.6102], ["Al", 0.2493, 0.0969, 0.6365], ["O", 0.1813, 0.1197, 0.7685], ["N", 0.6254, 0.8739, 0.3479], ["Al", 0.1052, 0.8558, 0.5809], ["N", 0.2082, 0.248, 0.5869], ["Al", 0.3246, 0.3526, 0.5727], ["Be", 0.3465, 0.7815, 0.5362], ["Al", 0.9323, 0.9243, 0.3316], ["O", 0.3046, 0.5032, 0.5603], ["Al", 0.4741, 0.7727, 0.8096], ["Al", 0.0732, 0.2623, 0.5236], ["O", 0.2646, 0.2823, 0.0719], ["O", 0.8144, 0.7546, 0.7657], ["Al", 0.8555, 0.4474, 0.3026], ["Al", 0.5085, 0.7862, 0.4243], ["O", 0.7659, 0.8567, 0.5601], ["O", 0.4371, 0.6798, 0.5096], ["O", 0.8565, 0.2163, 0.0693]]}, "structure_after_r2scan": {"lattice_angstrom": [[11.606, -0.013, 0.001], [-0.013, 11.839, 0.136], [0.001, 0.136, 11.943]], "sites_fractional": [["O", 0.4307, 0.7803, 0.2821], ["Al", 0.6942, 0.5616, 0.4742], ["Al", 0.5664, 0.7463, 0.0386], ["Be", 0.7009, 0.7486, 0.8246], ["O", 0.3996, 0.0951, 0.6466], ["O", 0.1925, 0.6916, 0.9317], ["N", 0.9383, 0.6096, 0.0452], ["O", 0.7919, 0.3948, 0.7242], ["Al", 0.8434, 0.8734, 0.6752], ["O", 0.6142, 0.2523, 0.123], ["Al", 0.5082, 0.9086, 0.2368], ["O", 0.4346, 0.4305, 0.1575], ["N", 0.5864, 0.252, 0.6655], ["Al", 0.0371, 0.7019, 0.9634], ["N", 0.7923, 0.4528, 0.1561], ["N", 0.0136, 0.1379, 0.4449], ["O", 0.6139, 0.0366, 0.5431], ["Be", 0.4563, 0.2087, 0.6904], ["Al", 0.9796, 0.2383, 0.3301], ["O", 0.0374, 0.3569, 0.4065], ["O", 0.6492, 0.6678, 0.3839], ["O", 0.9831, 0.6391, 0.8334], ["Al", 0.9679, 0.4683, 0.1029], ["O", 0.166, 0.5567, 0.7325], ["O", 0.9905, 0.818, 0.6684], ["Al", 0.187, 0.5929, 0.5946], ["N", 0.8255, 0.4961, 0.4394], ["O", 0.5675, 0.8797, 0.104], ["Al", 0.6094, 0.5575, 0.8934], ["Al", 0.68, 0.1691, 0.5704], ["Al", 0.0973, 0.9434, 0.0687], ["Al", 0.7054, 0.7614, 0.2802], ["O", 0.4972, 0.8885, 0.7281], ["Be", 0.9402, 0.7231, 0.749], ["Al", 0.8914, 0.8744, 0.1211], ["O", 0.228, 0.8785, 0.08], ["Al", 0.4311, 0.5345, 0.4788], ["Al", 0.9628, 0.4651, 0.5027], ["N", 0.3678, 0.3124, 0.7278], ["Al", 0.4026, 0.5335, 0.0561], ["O", 0.917, 0.4062, 0.9568], ["O", 0.6532, 0.8111, 0.9262], ["Al", 0.9206, 0.9669, 0.9251], ["Al", 0.6026, 0.2077, 0.9813], ["Al", 0.8527, 0.2765, 0.9266], ["O", 0.2359, 0.0895, 0.361], ["O", 0.8012, 0.9559, 0.0273], ["Al", 0.8816, 0.2853, 0.6855], ["O", 0.4266, 0.7782, 0.949], ["Al", 0.7556, 0.2982, 0.161], ["O", 0.1892, 0.654, 0.3043], ["O", 0.4006, 0.2504, 0.2604], ["O", 0.8491, 0.8162, 0.2555], ["Al", 0.7003, 0.9478, 0.4574], ["N", 0.4187, 0.8921, 0.4962], ["Al", 0.5689, 0.3473, 0.529], ["Al", 0.2922, 0.7656, 0.0201], ["Al", 0.2173, 0.2713, 0.7492], ["Al", 0.4352, 0.2872, 0.1156], ["Al", 0.1223, 0.7209, 0.4201], ["O", 0.8663, 0.9753, 0.7842], ["Al", 0.9742, 0.1262, 0.1133], ["O", 0.597, 0.6722, 0.7845], ["O", 0.4682, 0.2793, 0.9654], ["O", 0.8327, 0.0122, 0.4075], ["O", 0.1113, 0.4187, 0.0835], ["N", 0.0364, 0.0681, 0.9823], ["O", 0.8442, 0.2864, 0.2877], ["O", 0.7492, 0.5773, 0.9343], ["Al", 0.3647, 0.1146, 0.3036], ["Al", 0.4218, 0.3768, 0.8551], ["O", 0.6905, 0.6994, 0.141], ["N", 0.9196, 0.1973, 0.8136], ["Be", 0.8656, 0.0985, 0.7376], ["O", 0.5363, 0.5978, 0.0133], ["Al", 0.2076, 0.374, 0.9764], ["O", 0.1658, 0.9925, 0.5746], ["O", 0.2246, 0.4055, 0.2905], ["O", 0.9936, 0.491, 0.2519], ["N", 0.8339, 0.1472, 0.6121], ["N", 0.2099, 0.7442, 0.5516], ["N", 0.1372, 0.3057, 0.8687], ["O", 0.4404, 0.0327, 0.2206], ["O", 0.057, 0.2217, 0.2029], ["O", 0.6045, 0.0708, 0.9455], ["Al", 0.1725, 0.3201, 0.1814], ["N", 0.3235, 0.4783, 0.9322], ["Al", 0.1256, 0.0234, 0.4297], ["N", 0.576, 0.5096, 0.5631], ["Al", 0.6524, 0.9462, 0.9947], ["Al", 0.5157, 0.5686, 0.6957], ["Be", 0.8884, 0.0985, 0.4937], ["O", 0.3353, 0.6524, 0.1166], ["N", 0.55, 0.4553, 0.8049], ["Al", 0.2619, 0.5915, 0.8333], ["O", 0.6699, 0.2683, 0.4602], ["N", 0.9852, 0.9852, 0.1905], ["O", 0.7017, 0.2867, 0.8998], ["O", 0.3896, 0.6479, 0.7572], ["N", 0.9912, 0.8435, 0.9997], ["Al", 0.1193, 0.5078, 0.337], ["Al", 0.0714, 0.1673, 0.8658], ["Al", 0.7814, 0.5921, 0.087], ["O", 0.9873, 0.3543, 0.6056], ["Al", 0.3372, 0.6654, 0.2643], ["O", 0.4002, 0.5483, 0.3327], ["Al", 0.3838, 0.396, 0.3085], ["Al", 0.8953, 0.5424, 0.9061], ["Al", 0.6563, 0.3467, 0.7643], ["N", 0.0764, 0.5712, 0.477], ["N", 0.0557, 0.8722, 0.4202], ["N", 0.4293, 0.3662, 0.4586], ["Al", 0.4826, 0.9714, 0.605], ["Al", 0.2472, 0.0973, 0.6379], ["O", 0.1786, 0.1172, 0.7679], ["N", 0.6238, 0.8801, 0.3412], ["Al", 0.1054, 0.8554, 0.5774], ["N", 0.2086, 0.2477, 0.5889], ["Al", 0.3259, 0.3536, 0.5749], ["Be", 0.3454, 0.7825, 0.5334], ["Al", 0.9331, 0.9249, 0.3312], ["O", 0.3048, 0.5037, 0.5644], ["Al", 0.4689, 0.7715, 0.8053], ["Al", 0.073, 0.2612, 0.5221], ["O", 0.2764, 0.2808, 0.0833], ["O", 0.8119, 0.7548, 0.7618], ["Al", 0.8514, 0.444, 0.3003], ["Al", 0.5078, 0.7894, 0.4209], ["O", 0.7631, 0.8606, 0.559], ["O", 0.436, 0.6821, 0.5066], ["O", 0.8525, 0.2148, 0.0702]]}, "run_times": ["r²SCAN and HSE06 on the channel's crystal in our DFT code (4 atoms): 11 s on 16 vCPUs (Intel Xeon).", "melt, quench and vibrations of the glass with PET-MAD, 6 runs (131 atoms): 2,714 to 2,828 s each on 4 vCPUs (AMD EPYC).", "r²SCAN relaxation of the glass in our DFT code, 6 runs (131 atoms): 137 to 775 s each on 16 vCPUs (Intel Xeon).", "levels of the glass in our DFT code, once with HSE06 and twice with dielectric-dependent PBE0, 6 runs (131 atoms): 195 to 457 s each on 16 vCPUs (Intel Xeon).", "melt and quench of the insulator on the channel with PET-MAD, 10 runs (316 atoms): 913 to 2,798 s each on 16 vCPUs (AMD EPYC, Intel Xeon).", "r²SCAN relaxation of the stack in our DFT code, 10 runs (406 atoms): 286 to 985 s each on 16 vCPUs (Intel Xeon)."]}